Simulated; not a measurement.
{"formula": "Ga3AlP4", "space_group": "P-43m", "property": "a dopant's or impurity's charge states, levels and formation energy", "of": {"defect": "interstitial Fe"}, "series": ["Guests between the atoms in Ga3AlP4 (P-43m)", "Fe between the atoms in different crystals"], "results": {"r²SCAN": {"method": {"name": "r²SCAN supercell at one k-point, searched from several starting structures in PBEsol, corrected for its size, and set against HSE06's band edges, with the energies of the states that are stable or nearly so from a larger supercell of 96 atoms", "program": "VASP 6.6.1 for the supercells and the alignment of the band edges, and our DFT code for the host's permittivities, gap in HSE06 and competing phases, with our own scripts for the search, the relaxations and the size correction", "known_error": "As it's run here, against 10 measured levels of interstitials (all in Si or Ge), this method was 0.08 eV off on average, or 7% of the gap (18% at worst), where guessing mid-gap is 27% off. Any that it didn't find in the gap (2) count as at its edge. That passed our mark. The tests of the method as it's run here weren't blind: the calculation, and our rules for which values count, were refined after results on those cases had been seen, though nothing was fitted to them. Formation energies were checked only for 8 interstitial 3d metals in Si, and were 0.43 eV (16%) from measured ones on average, and mostly too low.", "formation_energies": "They are VASP's, all lowered by 0.01 eV, which is our DFT code's difference from it on single points at a charge of +1, each with its own elements. That is because VASP's PAW files here are lighter."}, "values": {"host_band_gap_in_HSE06_eV": 2.29, "stable_charges": [2, 1, 0], "transition_levels": [{"charges": "+2/+1", "above_valence_band_eV": 0.45, "below_conduction_band_eV": 1.84}, {"charges": "+1/0", "above_valence_band_eV": 1.43, "below_conduction_band_eV": 0.86}], "formation_energy_with_fermi_level_at_valence_band_top_eV": {"+3": 1.13, "+2": 0.83, "+1": 1.28, "0": 2.7, "-1": 5.14, "-2": 7.92}, "formation_energy_with_fermi_level_in_mid_gap_eV": 2.42, "growth_for_these_energies": {"favours_the_defect": "most", "chemical_potentials_from_elements_at_0_K_eV": {"Fe": -0.09}, "in_equilibrium_with": ["solid Fe₃Ga from the Materials Project", "solid FeP from the Materials Project", "solid GaP from the Materials Project"]}, "unpaired_electrons": {"+2": 4, "+1": 3, "0": 2}, "capture_of_a_carrier": {"charge_before": 0, "captures": "hole", "zero_phonon_line_eV": 1.43, "relaxation_energy_eV": 0.3, "mean_phonon_energy_meV": null, "huang_rhys_factor": null, "classical_barrier_to_nonradiative_capture_eV": null, "emission_peak_if_radiative_eV": 1.12, "emission_width_at_300_K_eV": null}}, "bader_charges": {"method": "Bader's partition of r²SCAN's density in our DFT code, on VASP's structures and spins, in units of e. They are usually much smaller than formal charges.", "by_the_cell's_charge": {"+2": {"guest": 0.76, "nearest_neighbours": [{"element": "Ga", "count": 4, "mean_charge": 0.91, "in_the_perfect_crystal": 0.92}, {"element": "Al", "count": 2, "mean_charge": 2.2, "in_the_perfect_crystal": 2.21}, {"element": "P", "count": 4, "mean_charge": -1.25, "in_the_perfect_crystal": -1.24}]}, "+1": {"guest": 0.55, "nearest_neighbours": [{"element": "Ga", "count": 4, "mean_charge": 0.9, "in_the_perfect_crystal": 0.92}, {"element": "Al", "count": 2, "mean_charge": 2.21, "in_the_perfect_crystal": 2.21}, {"element": "P", "count": 4, "mean_charge": -1.29, "in_the_perfect_crystal": -1.24}]}, "0": {"guest": 0.28, "nearest_neighbours": [{"element": "Ga", "count": 3, "mean_charge": 0.83, "in_the_perfect_crystal": 0.92}, {"element": "Al", "count": 1, "mean_charge": 2.22, "in_the_perfect_crystal": 2.21}, {"element": "P", "count": 6, "mean_charge": -1.26, "in_the_perfect_crystal": -1.24}]}}}, "second_code": {"method": "Our DFT code repeated the stable states in r²SCAN as single points on VASP's structures and spins, with its own PAW files and its own energies of the elements. It then searched each for a lower electronic state, with the spin free and the atoms held. The structures, the band edges, any change in a larger supercell and any hydrogen-like estimate are taken from the first calculation, so those aren't checked.", "levels_above_valence_band": {"(+2/+1)": {"VASP_eV": 0.45, "dft_eV": 0.46, "difference_as_percent_of_the_gap": 0.5}, "(+1/0)": {"VASP_eV": 1.43, "dft_eV": 1.44, "difference_as_percent_of_the_gap": 0.4}}, "formation_energy_from_the_elements_in_mid_gap": {"VASP_eV": 2.33, "dft_eV": 2.33, "difference_as_percent": -0.3}, "search_by_charge": {"+2": "It found no state more than 0.05 eV lower.", "+1": "It found no state more than 0.05 eV lower.", "0": "It found no state more than 0.05 eV lower."}}}, "HSE06": {"method": {"name": "HSE06 supercell at one k-point, with the atoms relaxed from where r²SCAN left them after a search in PBEsol, and corrected for its size, with r²SCAN's changes of energy in a larger supercell of 96 atoms", "program": "Our DFT code, after the semilocal runs in VASP 6.6.1, with our own scripts for the search, the relaxations and the size correction", "known_error": "As it's run here, against 9 measured levels of interstitials (all in Si or Ge), this method was 0.13 eV off on average, or 12% of the gap (28% at worst), where guessing mid-gap is 26% off. Any that it didn't find in the gap (2) count as at its edge. That missed our pass mark, since it lacked over a fifth of the levels. It gave no value for 1 more. The tests of the method as it's run here weren't blind: the calculation, and our rules for which values count, were refined after results on those cases had been seen, though nothing was fitted to them."}, "values": {"host_band_gap_eV": 2.29, "stable_charges": [2, 1, 0], "transition_levels": [{"charges": "+2/+1", "above_valence_band_eV": 0.53, "below_conduction_band_eV": 1.75}, {"charges": "+1/0", "above_valence_band_eV": 1.82, "below_conduction_band_eV": 0.46}], "capture_of_a_carrier": {"charge_before": 2, "captures": "electron", "zero_phonon_line_eV": 1.75, "relaxation_energy_eV": 0.15, "mean_phonon_energy_meV": 34, "huang_rhys_factor": 4.3, "classical_barrier_to_nonradiative_capture_eV": 4.4, "emission_peak_if_radiative_eV": 1.61, "emission_width_at_300_K_eV": 0.22}}}, "DD-RSH-CAM": {"method": {"name": "DD-RSH-CAM supercell at one k-point, with the atoms relaxed from where r²SCAN left them after a search in PBEsol, and corrected for its size, with r²SCAN's changes of energy in a larger supercell of 96 atoms", "program": "Our DFT code, after the semilocal runs in VASP 6.6.1, with our own scripts for the search, the relaxations and the size correction", "known_error": "As it's run here, against 9 measured levels of interstitials (all in Si or Ge), this method was 0.23 eV off on average, or 20% of the gap (54% at worst), and mostly too high, where guessing mid-gap is 26% off. Any that it didn't find in the gap (2) count as at its edge. That missed our pass mark, since it lacked over a fifth of the levels. It gave no value for 1 more. The tests of the method as it's run here weren't blind: the calculation, and our rules for which values count, were refined after results on those cases had been seen, though nothing was fitted to them."}, "values": {"stable_charges": null, "transition_levels": null}}}, "agreement": "The functionals r²SCAN and HSE06 agree that this defect can turn positive (a donor level), and that it is stable at a charge of +2, +1 and 0. A level counts here however deep it is, and needn't dope the crystal. The defect has no settled list of charges in DD-RSH-CAM. Of the levels that can be compared, (+1/0) differs most: r²SCAN and HSE06 put it 62% and 79% of the way up their gaps, and differ by 17% of the gap. Levels that aren't settled in DD-RSH-CAM are left out of this comparison, and may differ more. These results aren't independent: the hybrids start from r²SCAN's structures and spins, or from each other's, and try no other charge, and r²SCAN takes HSE06's band edges.", "formation_energy_from_the_elements_in_mid_gap": {"about": "The guest comes from its element at 0 K, and any atom that it replaces returns to its own, so no compound limits their chemical potentials. The Fermi level is in the middle of HSE06's gap, and each method has its own lowest charge there. The elements have r²SCAN's structures and magnetic orders in each method, but for weak moments and moves worth under 0.05 eV, and any change that r²SCAN found in a larger supercell is added in each. Unless it's noted otherwise, the r²SCAN and rev-vdW-DF2 values are VASP's, shifted by our DFT code's difference from it on single points in r²SCAN. The HSE06 value comes from the same code and supercells as its levels, with no dispersion forces. The rev-vdW-DF2 value comes from single points in VASP on r²SCAN's structures and spins, at each charge within 0.5 eV of the lowest in r²SCAN. HSE06's and rev-vdW-DF2's formation energies haven't been checked against measurements. HSE06's value rests on elemental Fe, and a hybrid is poorly suited to a magnetic metal.", "r²SCAN": {"program": "VASP, shifted towards our DFT code", "charge": 1, "energy_eV": 2.33}, "HSE06": {"program": "our DFT code", "charge": 1, "energy_eV": 1.86, "by_charge_with_fermi_level_at_valence_band_top_eV": {"+2": 0.18, "+1": 0.71, "0": 2.54}}, "rev-vdW-DF2": {"program": "VASP, shifted towards our DFT code", "charge": 1, "energy_eV": 2.51}, "agreement": {"on_the_sign": "they agree", "spread_eV": 0.65, "spread_as_percent_of_the_mean_size": 29}}, "explaining_quantities": {"about": "These are for the first supercell, and the charges that came out stable, except those whose energy is only an estimate. Each functional relaxes from the last one's structure, and stops once it's predicted to gain under 8 meV more (16 in r²SCAN, after its first step), so distances may be a few hundredths of an Å off its own minimum, or still the last one's. One k-point can split bonds that should be equal, by as much as 6% for a soft centre in a narrow gap, and so a splitting of that size doesn't show a real distortion. A guest's move off its site may be false too. Orbitals are Kohn–Sham ones at the supercell's one k-point, which misses the band edges, and count from that functional's own valence-band top with no correction for the cell's charge, so they aren't transition levels. The nearest atoms needn't all be bonded.", "host_band_edges_on_r²SCAN's_structure_with_the_mean_potentials_aligned": {"r²SCAN": {"valence_band_top_eV": 0.0, "conduction_band_bottom_eV": 1.89}, "HSE06": {"valence_band_top_eV": -0.26, "conduction_band_bottom_eV": 2.03}}, "host_static_permittivity_in_r²SCAN_principal_values": [10.9, 10.9, 10.9], "r²SCAN": {"moments_and_shares": "within VASP's atomic spheres", "by_charge": {"+2": {"nearest_atoms_Å": {"P": [2.37, 2.37, 2.37, 2.38], "Ga": [2.81, 2.82, 2.83, 2.83], "Al": [2.83, 2.83]}, "largest_move_of_a_host_atom_Å": 0.1, "the_cell's_moment_μB": 4, "moment_on_the_guest_μB": 3.09, "highest_filled_orbital": {"eV": 0.05, "percent_on_the_guest": 69}, "lowest_empty_orbital": {"eV": 0.62, "percent_on_the_guest": 78}}, "+1": {"nearest_atoms_Å": {"P": [2.37, 2.39, 2.39, 2.41], "Al": [2.72, 2.84], "Ga": [2.78, 2.8, 2.8, 2.81]}, "largest_move_of_a_host_atom_Å": 0.09, "the_cell's_moment_μB": 3, "moment_on_the_guest_μB": 2.67, "highest_filled_orbital": {"eV": 0.49, "percent_on_the_guest": 73}, "lowest_empty_orbital": {"eV": 1.58, "percent_on_the_guest": 70}}, "0": {"nearest_atoms_Å": {"Ga": [2.43, 2.44, 2.46], "Al": [2.47], "P": [2.71, 2.71, 2.72, 2.73, 2.74, 2.74]}, "largest_move_of_a_host_atom_Å": 0.1, "the_cell's_moment_μB": 2, "moment_on_the_guest_μB": 2.15, "highest_filled_orbital": {"eV": 0.96, "percent_on_the_guest": 80}, "lowest_empty_orbital": {"eV": 2.05, "percent_on_the_guest": 18}}}}, "HSE06": {"moments_and_shares": "Hirshfeld's and Voronoi's, in our DFT code", "by_charge": {"+2": {"nearest_atoms_Å": {"P": [2.39, 2.39, 2.4, 2.4], "Ga": [2.81, 2.83, 2.83, 2.84], "Al": [2.84, 2.84]}, "largest_move_of_a_host_atom_Å": 0.11, "the_cell's_moment_μB": 4, "moment_on_the_guest_μB": 3.27, "highest_filled_orbital": {"eV": -0.49, "percent_on_the_guest": 28}, "lowest_empty_orbital": {"eV": 1.55, "percent_on_the_guest": 47}}, "+1": {"nearest_atoms_Å": {"P": [2.38, 2.4, 2.41, 2.42], "Al": [2.72, 2.85], "Ga": [2.79, 2.8, 2.8, 2.81]}, "largest_move_of_a_host_atom_Å": 0.09, "the_cell's_moment_μB": 3, "moment_on_the_guest_μB": 2.71, "highest_filled_orbital": {"eV": 0.25, "percent_on_the_guest": 51}, "lowest_empty_orbital": {"eV": 2.34, "percent_on_the_guest": 12}}, "0": {"nearest_atoms_Å": {"Ga": [2.44, 2.45, 2.46], "Al": [2.47], "P": [2.71, 2.72, 2.72, 2.73, 2.74, 2.74]}, "largest_move_of_a_host_atom_Å": 0.1, "the_cell's_moment_μB": 2, "moment_on_the_guest_μB": 2.22, "highest_filled_orbital": {"eV": 1.01, "percent_on_the_guest": 57}, "lowest_empty_orbital": {"eV": 2.48, "percent_on_the_guest": 6}}}}, "DD-RSH-CAM": {"moments_and_shares": "Hirshfeld's and Voronoi's, in our DFT code", "by_charge": {"+2": {"is_settled": false, "nearest_atoms_Å": {"P": [2.41, 2.41, 2.42, 2.42], "Ga": [2.82, 2.83, 2.84, 2.84], "Al": [2.84, 2.85]}, "largest_move_of_a_host_atom_Å": 0.13, "the_cell's_moment_μB": 4, "moment_on_the_guest_μB": 3.56, "highest_filled_orbital": {"eV": -0.69, "percent_on_the_guest": 11}, "lowest_empty_orbital": {"eV": 2.16, "percent_on_the_guest": 20}}, "+1": {"is_settled": false, "nearest_atoms_Å": {"P": [2.39, 2.4, 2.42, 2.43], "Al": [2.72, 2.85], "Ga": [2.79, 2.81, 2.81, 2.82]}, "largest_move_of_a_host_atom_Å": 0.1, "the_cell's_moment_μB": 3, "moment_on_the_guest_μB": 2.94, "highest_filled_orbital": {"eV": 0.38, "percent_on_the_guest": 52}, "lowest_empty_orbital": {"eV": 2.5, "percent_on_the_guest": 5}}, "0": {"is_settled": false, "nearest_atoms_Å": {"Ga": [2.51, 2.53, 2.53], "Al": [2.51], "P": [2.67, 2.71, 2.72, 2.72, 2.73, 2.75]}, "largest_move_of_a_host_atom_Å": 0.19, "the_cell's_moment_μB": 2, "moment_on_the_guest_μB": 2.88, "highest_filled_orbital": {"eV": 1.95, "percent_on_the_guest": 8}, "lowest_empty_orbital": {"eV": 2.5, "percent_on_the_guest": 6}}}}}, "structure": {"host": {"relaxed_in": "r²SCAN", "relaxed_by": "our DFT code", "cell": {"a": 5.459}, "sites": [["Ga", "3c", 0, 0.5, 0.5], ["Al", "1a", 0, 0, 0], ["P", "4e", 0.25, 0.25, 0.25]], "starting_structure": "an ordered model of a disordered alloy, made by putting other elements into a structure from the Materials Project or the Crystallography Open Database and relaxing it with the learned potential PET-OMat"}, "defect_in_r²SCAN": {"supercell_vectors_Å": [[-5.459, -5.459, 5.459], [-5.459, 5.459, 5.459], [-5.459, 0.0, -10.919]], "the_16_nearest_atoms_from_the_guest_by_charge_Å": {"+2": [["P", -1.36, 1.37, 1.37], ["P", -1.37, -1.36, -1.37], ["P", 1.37, 1.38, -1.36], ["P", 1.38, -1.37, 1.37], ["Ga", 0.0, -2.81, 0.0], ["Ga", 0.0, 0.01, -2.82], ["Ga", 0.01, 0.0, 2.83], ["Al", -2.83, 0.0, 0.01], ["Al", 2.83, 0.0, 0.0], ["Ga", 0.0, 2.83, 0.0], ["P", -1.38, 1.39, -4.1], ["P", -4.11, 1.38, -1.38], ["P", -1.38, 4.11, -1.38], ["P", 1.38, 4.11, 1.38], ["P", 1.38, 1.38, 4.11], ["P", 4.11, 1.38, 1.38]], "+1": [["P", -1.39, 1.35, 1.36], ["P", -1.42, -1.37, -1.35], ["P", 1.34, -1.4, 1.4], ["P", 1.36, 1.41, -1.4], ["Al", 2.72, 0.01, 0.0], ["Ga", -0.02, 0.02, -2.78], ["Ga", -0.02, -2.8, 0.01], ["Ga", -0.02, 2.8, -0.02], ["Ga", 0.0, -0.02, 2.81], ["Al", -2.84, -0.01, -0.01], ["P", 4.07, -1.37, -1.35], ["P", 4.07, 1.36, 1.37], ["P", 1.34, -1.37, -4.1], ["P", 1.34, 4.1, 1.38], ["P", 1.34, -4.11, -1.37], ["P", 1.35, 1.38, 4.11]], "0": [["Ga", 1.41, -1.4, -1.41], ["Ga", -1.42, -1.39, 1.42], ["Ga", -1.42, 1.44, -1.4], ["Al", 1.41, 1.44, 1.42], ["P", 2.71, 0.03, 0.02], ["P", 0.0, -2.71, 0.01], ["P", 0.01, 0.03, 2.72], ["P", -0.01, 0.02, -2.73], ["P", -2.74, 0.03, 0.01], ["P", 0.01, 2.74, 0.02], ["Ga", -1.37, -4.06, -1.36], ["Al", 1.36, -4.06, 1.38], ["Ga", 4.08, -1.34, 1.38], ["Ga", -1.38, -1.35, -4.08], ["Al", 1.36, 1.38, -4.08], ["Ga", -4.1, -1.34, -1.36]]}}}, "notes": {"on all the methods": ["Charges from +4 to −2 were calculated, in a supercell of 48 atoms whose images lie 9.5 Å apart. There, at one mean-value k-point, away from Γ, VASP relaxed 207 defect structures with PBEsol, and then, with r²SCAN, the best at each charge that the defect held. A relaxation stops, often at its first step in the second functional, once it is predicted to gain under 4 meV more in the first or 8 meV in the second (16 after its first step), and that gain is counted. One that runs out of steps may have up to 50 meV left. The size correction (after Kumagai and Oba) uses a static permittivity of 10.9. Of the structures in PBEsol, 144 began from random places, at charges of +3, +2, +1, 0, −1 and −2, and 16 of these came to no usable end. An earlier best structure at each such charge was also relaxed further in PBEsol, towards a tolerance of 0.2 meV. Where PBEsol left other forms near the best there, the lowest few were relaxed in r²SCAN too. Last, four in PBEsol began from the best structure of a nearby charge. That stage, with its finds carried to nearby charges, lowered the first supercell's own state by 0.06 eV at 0.", "Only its likeliest places and some random ones were calculated, so a lower one may have been missed.", "A guest that takes a host atom's site, and leaves that atom between the others, can count as this defect too, but the search often misses such forms. The values aren't compared with those of the two as separate defects, which may cost less.", "Every value leaves out spin–orbit coupling, which in r²SCAN narrows the host's gap by 0.02 eV (1%).", "The host was relaxed with its symmetry kept. On a coarser k-mesh that both codes took, VASP's gap with the supercell's PAW files differs from our DFT code's in HSE06 by +0.000 eV (+0.0%), and in DD-RSH-CAM by +0.007 eV (+0.3%).", "DD-RSH-CAM's share of exact exchange comes from the electronic permittivity in r²SCAN, and wasn't made self-consistent. Fitted to the screening in the random-phase approximation on r²SCAN's bands, its inverse range is 1.25 Å⁻¹.", "The search can still miss a lower structure. In 91 settled defects of a random sample, twelve further random starting structures at each charge that they held lowered the least energy at some Fermi level by over 0.1 eV in 11, in r²SCAN's first supercell. The median of those falls was 0.4 eV (17% of the gap), and the largest 1.9 eV. Counting unstable charges too, 27 of 424 states fell by over 0.1 eV. This record's search had one more round than was tested there, and how often that still misses a structure wasn't measured.", "At a charge of 0, the search's last stage replaced its earlier state, for a gain of under 0.5 eV. That earlier state could still be the lower in a larger supercell or a hybrid.", "To scale any error here, 0.1 eV is 4.4% of this crystal's gap in HSE06. The tests and other runs of ours that the methods' notes cite mostly used earlier builds of the programs."], "on r²SCAN": ["Aligned by the mean electrostatic potential, HSE06's valence-band top lies 0.26 eV below r²SCAN's, and its conduction-band bottom 0.14 eV above r²SCAN's, whose gap is 1.89 eV with the supercell's settings. Unless it is said below, a deep level stays put while those edges move, so its depth changes by that edge's shift.", "With r²SCAN, VASP also relaxed the states that are stable or nearly so in a larger supercell, of 96 atoms whose images lie 13.4 Å apart, and corrected them likewise. That changed their energies by −0.08 eV at +2, +0.01 eV at +1, +0.04 eV at 0 and +0.14 eV at −1. The results include those changes, while the structures and the relaxation that follows a capture are the first cell's. Any other charge takes the change of the nearest one that was repeated. Counting from the valence-band top, the first cell alone gave (+2/+1) at 0.36 eV; (+1/0) at 1.40 eV.", "No negative state was found to be stable in the gap (though the crossing (0/−1) lies only 0.15 eV inside the conduction band).", "At a charge of +2, with four unpaired electrons and 87% of the atoms' spin on one Fe, it has 4 P at 2.37 Å, 4 Ga at 2.82 Å and 2 Al at 2.83 Å. At a charge of +1, with three unpaired electrons and 91% of the atoms' spin on one Fe, it has 4 P at 2.37 to 2.41 Å, 2 Al at 2.72 to 2.84 Å and 4 Ga at 2.78 to 2.81 Å. At a charge of 0, with two unpaired electrons and 96% of the atoms' spin on one Fe, it has 3 Ga at 2.44 Å, 1 Al at 2.47 Å and 6 P at 2.71 to 2.74 Å.", "These energies put the crystal 3 meV per atom above its competing phases of other formulas, which is within the functional's error, so it is taken as level with them, which narrows the chemical potentials' range or fixes them. From its element at 0 K, whatever else that would form, it costs 0.09 eV less.", "At a charge of 0 the defect can capture a hole from the valence-band top, which frees 1.43 eV. The atoms then rearrange, by 17.4 amu^½ Å in mass-weighted distance, and give 0.30 eV to phonons, so the emission peaks at 1.12 eV. Of that relaxation, 0.04 eV is the correction for the cell's size, mostly for the ions' polarisation beyond it. The motion and its forces are only those within the cell. An atom moves by 1.5 Å or more, even to the nearest copy of the final structure. Any error in HSE06's gap passes into these energies. So this capture's relaxation probably includes a step from one well to another, which one pair of parabolas doesn't describe, and no phonon energy, Huang–Rhys factor, barrier or width is given. This isn't the light of a transition within Fe's own d or f shells, which wasn't calculated. In our tests of an earlier version of this method in GaN, emission peaks were 0.15 to 0.9 eV too low, or 4 to 26% of its gap.", "Where Fe has a partly filled d or f shell, its levels are less sure, since r²SCAN misplaces such a shell.", "At a charge of −2, where it isn't stable, the last carriers may be the band's own, which only so small a cell holds near the defect. The size correction reaches 1.8 eV in the first supercell, so the energy at a charge of +3 is less sure.", "The chemical potentials rest on energies at 0 K in r²SCAN, by our DFT code, of the elements, the host and any competing phases, each relaxed within its symmetry and searched for lower magnetic states in small cells. Those phases were picked from lists of known and predicted crystals by earlier calculations and learned potentials' estimates, so one may have been missed. Unmeasured cells that seem to be only the host with a little of the guest weren't counted.", "Only the nearest neighbours are listed, so longer bonds may be left out."], "on HSE06": ["Our DFT code then relaxed the perfect cell and six of the defect's structures in HSE06, on the same lattice. The perfect cell's atoms hardly moved. The valence-band top and the gap of 2.29 eV are HSE06's by our DFT code for the crystal's own cell, whose atoms were relaxed likewise, but on a k-mesh and with its symmetry kept. That hardly changed the gap.", "At each structure's end our DFT code searched for a lower electronic state, with the net spin free. The atoms were held in that search, so it can miss a state that is lower only once they have moved. For the states that count it found none more than 0.03 eV lower.", "With r²SCAN, VASP also relaxed the states that are stable or nearly so in a larger supercell, of 96 atoms whose images lie 13.4 Å apart, and corrected them likewise. That changed their energies by −0.08 eV at +2, +0.01 eV at +1, +0.04 eV at 0 and +0.14 eV at −1. HSE06 wasn't run in that cell, and its energies at those charges are given the same changes. Any other charge takes the change of the nearest one that was repeated.", "As the Fermi level rises through the gap, the defect's charge goes from +2 to +1, then 0. (+2/+1) lies 0.53 eV above the valence-band top and 1.75 eV below the conduction-band bottom. (+1/0) lies 1.82 eV above the valence-band top and 0.46 eV below the conduction-band bottom. No negative state was found to be stable in the gap (though the crossing (0/−1) lies only 0.35 eV inside the conduction band).", "Counting from the valence-band top, the study from r²SCAN's energies, in the same gap, has (+2/+1) at 0.45 eV; (+1/0) at 1.43 eV.", "At a charge of +2, with four unpaired electrons and 82% of the atoms' spin on one Fe, it has 4 P at 2.39 Å, 4 Ga at 2.81 to 2.84 Å and 2 Al at 2.84 Å. At a charge of +1, with three unpaired electrons and 90% of the atoms' spin on one Fe, it has 4 P at 2.38 to 2.42 Å, 2 Al at 2.72 to 2.85 Å and 4 Ga at 2.80 Å. At a charge of 0, with two unpaired electrons and 91% of the atoms' spin on one Fe, it has 3 Ga at 2.45 Å, 1 Al at 2.47 Å and 6 P at 2.71 to 2.74 Å.", "In HSE06 some of the charge is in a band at a charge of −2, so that state is left out.", "The defect's own relaxation in HSE06 gained 0.01 eV at +3, 0.02 eV at +2, 0.01 eV at +1, 0.00 eV at 0 and 0.04 eV at −1.", "At a charge of +2 the defect can capture an electron from the conduction-band bottom, which frees 1.75 eV. The atoms then move, by 1.2 amu^½ Å in mass-weighted distance, and give 0.15 eV to phonons, so the emission peaks at 1.61 eV. Of that relaxation, 0.03 eV is the correction for the cell's size, mostly for the ions' polarisation beyond it. The motion and its forces are only those within the cell. By the forces that set off that motion, the phonons' mean energy is 34 meV, and so the Huang–Rhys factor is 4.3. That makes the band 0.17 eV wide at half its height in the cold, and 0.22 eV at 300 K. The two states' parabolas cross 4.4 eV up, which is the classical barrier to capture without light. Any error in HSE06's gap passes into these energies. Stiff modes rule the phonons' mean energy, so the Huang–Rhys factor is a lower bound. This isn't the light of a transition within Fe's own d or f shells, which wasn't calculated. This hybrid's light, as it's calculated here, wasn't checked against measurement.", "Where Fe has a partly filled d or f shell, its levels are less sure, since its starting structures and spins come from semilocal functionals, and a hybrid too can misplace such a shell.", "Only the nearest neighbours are listed, so longer bonds may be left out."], "on DD-RSH-CAM": ["Our DFT code then relaxed the perfect cell and six of the defect's structures in DD-RSH-CAM, on the same lattice. The perfect cell's atoms moved by up to 0.01 Å, which gained 0.01 eV, and the defect's structures were given the same moves beforehand. The valence-band top and the gap of 2.38 eV are DD-RSH-CAM's by our DFT code for the crystal's own cell, whose atoms were relaxed likewise, but on a k-mesh and with its symmetry kept. That widened the gap by 0.01 eV. DD-RSH-CAM's share of exact exchange falls from 100% at short range to 11% at long range, which is the inverse of the crystal's electronic permittivity, and is half way between at 0.4 Å.", "At each structure's end our DFT code searched for a lower electronic state, with the net spin free. The atoms were held in that search, so it can miss a state that is lower only once they have moved. At a charge of −1 the state that counts is that search's, with three unpaired electrons, and lies 0.04 eV below the state with one unpaired electron from which the search began, which is part of its gain on relaxing.", "With r²SCAN, VASP also relaxed the states that are stable or nearly so in a larger supercell, of 96 atoms whose images lie 13.4 Å apart, and corrected them likewise. That changed their energies by −0.08 eV at +2, +0.01 eV at +1, +0.04 eV at 0 and +0.14 eV at −1. DD-RSH-CAM wasn't run in that cell, and its energies at those charges are given the same changes. Any other charge takes the change of the nearest one that was repeated.", "Its levels in DD-RSH-CAM aren't settled, since at a charge of 0 a carrier has a wide orbital, which in so small a cell gains up to 0.2 eV too much by exchange with itself.", "Counting from the valence-band top, the study from r²SCAN's energies, in HSE06's gap of 2.3 eV, has (+2/+1) at 0.45 eV; (+1/0) at 1.43 eV. That puts (+2/+1) 1.84 eV and (+1/0) 0.86 eV below HSE06's conduction-band bottom.", "These further numbers aren't settled. By DD-RSH-CAM's own states, at +3, +2, +1, 0, −1 and −2, (+2/+1) lies 1.11 eV below the conduction-band bottom, and (+1/0) lies 0.25 eV below the conduction-band bottom. The energy of so spread an electron depends on the cell. At its one k-point, the perfect crystal's lowest empty level lies 0.28 eV above the conduction-band bottom, and the electron gains up to 0.21 eV by exchange with itself."]}, "run_times": ["HSE06 single point, with a search for lower states, in our DFT code, 2 runs (48 to 49 atoms): 264 to 477 s each on 8 vCPUs (AMD EPYC, Intel Xeon).", "HSE06 relaxation, with a search for lower states, in our DFT code, 7 runs (48 to 49 atoms): 112 to 2,030 s each on 8 vCPUs (AMD EPYC, Intel Xeon).", "HSE06 band edges of the host in our DFT code, 2 runs (8 atoms): 19 to 21 s each on 16 vCPUs (Intel Xeon).", "HSE06 relaxation of the host's own cell in our DFT code (8 atoms): 9 s on 8 vCPUs (AMD EPYC).", "DD-RSH-CAM single point, with a search for lower states, in our DFT code (48 atoms): 128 s on 8 vCPUs (AMD EPYC).", "DD-RSH-CAM relaxation, with a search for lower states, in our DFT code, 7 runs (48 to 49 atoms): 82 to 3,109 s each on 8 vCPUs (AMD EPYC, Intel Xeon).", "DD-RSH-CAM band edges of the host in our DFT code, 2 runs (8 atoms): 19 to 20 s each on 16 vCPUs (Intel Xeon).", "DD-RSH-CAM relaxation of the host's own cell in our DFT code (8 atoms): 35 s on 8 vCPUs (Intel Xeon).", "HSE06 single point of a reference in our DFT code (1 atoms): 43 s on 8 vCPUs (AMD EPYC).", "r²SCAN single point, with a search for lower states, in our DFT code, 4 runs (48 to 49 atoms): 33 to 120 s each on 8 vCPUs (AMD EPYC, Intel Xeon).", "r²SCAN single point of a reference in our DFT code (1 atoms): 4 s on 8 vCPUs (AMD EPYC)."]}